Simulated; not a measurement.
{"formula": "SrCl2", "space_group": "Fm-3m", "property": "relaxed structure and ground state", "method": {"name": "r²SCAN+rVV10", "program": "dft", "in_general": "The crystal is relaxed with density functional theory in a plane-wave PAW code, using r²SCAN+rVV10, with spin. That is r²SCAN, a meta-GGA functional, with the nonlocal rVV10 term for dispersion forces. DFT starts from a learned potential's guess (PET-MAD or PET-OMat) where that lies near the starting structure, and from the starting structure too where the guess goes far. A few collinear magnetic orders are tried wherever a moment survives, and the relaxation keeps the starting symmetry unless such an order lowers it. All this is at 0 K, for perfectly ordered crystals, without zero-point energy, spin–orbit coupling or a Hubbard U."}, "values": {"volume_Å3_per_atom": 27.97, "density_g_per_cm3": 3.14, "formation_energy_eV_per_atom": -2.923, "cohesive_energy_eV_per_atom": 4.45, "band_gap_eV": 5.87, "least_direct_gap_eV": 5.88, "magnetic_order": "none"}, "structure": {"cell": {"a": 6.95}, "sites": [["Sr", "4a", 0, 0, 0], ["Cl", "8c", 0.25, 0.25, 0.25]], "relaxed_in": "r²SCAN+rVV10", "starting_structure": "a measured one from the Crystallography Open Database", "before_relaxation": {"space_group": "Fm-3m", "cell": {"a": 6.971}, "sites": [["Sr", "4a", 0, 0, 0], ["Cl", "8c", 0.25, 0.25, 0.25]]}}, "measured": ["Measured at an unlisted temperature: a = 6.971 Å (Brauer and Müller, Zeitschrift für anorganische und allgemeine Chemie 295, 218, 1958; COD 1541509). The relaxed volume is 0.9% smaller."], "notes_on_the_results": {"notes": ["Relaxed SrCl₂: space group Fm-3m, 3 atoms in the primitive cell, 27.97 Å³ per atom, 3.14 g/cm³", "Neighbours: Sr has 8 Cl at 3.01 Å [SrCl₈ cube]. Cl has 4 Sr at 3.01 Å.", "Formation energy: −2.923 eV per atom, from fcc Sr (space group Fm-3m, ferromagnetic in r²SCAN+rVV10, unlike the real metal; the moments lower it by about 8 meV per atom) and Cl₂ molecules.", "Magnetism: no moments survive from a start with parallel spins.", "Band gap (r²SCAN+rVV10): 5.87 eV, indirect, from X to Γ. The least direct gap is 5.88 eV, at X."]}, "run_times": {"this_calculation": ["r²SCAN+rVV10 single point, 2 runs (3 atoms): 5 s (5×5×5 k-mesh, spin-polarised) and 5 s (432 k-points) on 4 vCPUs (Intel Xeon).", "r²SCAN+rVV10 relaxation (3 atoms, 5×5×5 k-mesh, 3 steps): 6 s on 4 vCPUs (Intel Xeon).", "r²SCAN+rVV10 single point with band energies, 2 runs (3 atoms, 5×5×5 k-mesh): 2 s (bands at 18 k-points) and 3 s (bands at 47 k-points) on 4 vCPUs.", "Together these used 84 vCPU-seconds."]}}